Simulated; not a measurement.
{"formula": "Ac2TiP2N6", "space_group": "R-3m", "property": "relaxed structure and formation energy", "method": {"name": "r²SCAN", "program": "dft", "known_error": "On compounds other than oxides and halides in our tests, it missed measured formation enthalpies by 0.06 eV per atom and volumes by 1.6% on average."}, "notes": ["A learned potential took the relaxation's first steps, and DFT finished it. No distortion of lower symmetry was looked for, except any that an order of spins or orbitals brings, so the crystal may be unstable against one.", "The values with spin–orbit coupling rest on a further run, with no atom moved. All the others leave it out.", "The hull is built from a list of measured and predicted phases of these elements, in the same method. Most of those were relaxed by a learned potential and then loosely by DFT, which in a few left the potential's cell as it was.", "In our tests the cohesive energies of 22 transition metals missed by 0.4 eV per atom on average, and a compound carries its elements' errors in proportion.", "The formation energy is relative to fcc Ac, ω-Ti (lower in r²SCAN than its usual form), black P (measured enthalpies usually start from red P or else from white P, which lies higher) and N₂ molecules.", "Our list of phases has no other structure of this formula, so none was compared.", "Actinium has no stable isotope, so this crystal is radioactive.", "The gap in r²SCAN is typically 20 to 30% too narrow, by our tests."], "structure": {"cell": {"a": 5.593, "c": 16.028}, "sites": [["Ac", "6c", 0, 0, 0.2346], ["Ti", "3a", 0, 0, 0], ["P", "6c", 0, 0, 0.4342], ["N", "18h", 0.1624, 0.8376, 0.5904]], "relaxed_in": "r²SCAN", "before_relaxation": {"source": "a calculated one from the Alexandria database", "space_group": "R-3m", "cell": {"a": 5.613, "c": 16.106}, "sites": [["Ac", "6c", 0, 0, 0.2345], ["Ti", "3a", 0, 0, 0], ["P", "6c", 0, 0, 0.4343], ["N", "18h", 0.1626, 0.8374, 0.5902]]}}, "values": {"formation_energy_eV_per_atom": -1.369, "energy_above_hull_meV_per_atom": 25, "cohesive_energy_eV_per_atom": 5.66, "band_gap_eV": 1.31, "gap_is_direct": false, "least_direct_gap_eV": 1.41, "density_g_per_cm3": 7.43, "volume_Å3_per_atom": 13.16, "magnetic_order": "none", "formation_energy_with_spin_orbit_eV_per_atom": -1.365, "band_gap_with_spin_orbit_eV": 1.31, "least_direct_gap_with_spin_orbit_eV": 1.42, "dimensions_of_bonding": 3, "is_polar": false, "nearest_neighbours_Å": {"P–N": 1.62, "Ti–N": 2.06, "Ac–N": 2.82}, "neighbours": {"Ac": "12 N (6 at 2.82, 3 at 3.03 and 3 at 3.22 Å) and 4 P (1 at 3.20 and 3 at 3.23 Å) [3 more P at 3.88 Å]", "Ti": "6 N at 2.06 Å [TiN₆ octahedron]", "P": "3 N at 1.62 Å, 1 P at 2.11 Å and 4 Ac (1 at 3.20 and 3 at 3.23 Å)", "N": "1 P at 1.62 Å, 1 Ti at 2.06 Å (P–N–Ti 158°) and 4 Ac (2 at 2.82, 1 at 3.03 and 1 at 3.22 Å)"}, "shortest_distances_of_other_pairs_Å": {"Ac–Ti": 3.6, "Ac–Ac": 3.89}, "lowest_mixture_of_other_formulas": [{"formula": "Ac2P3N7", "space_group": "C2/c", "share_of_atoms": 0.654, "formation_energy_eV_per_atom": -1.235, "structure_is_by_analogy": true}, {"formula": "Ac3Ti2N6", "space_group": "I4/mmm", "share_of_atoms": 0.2, "formation_energy_eV_per_atom": -1.551, "structure_is_from": "Alexandria"}, {"formula": "TiN", "space_group": "Fm-3m", "share_of_atoms": 0.109, "formation_energy_eV_per_atom": -1.943, "structure_is_from": "the Materials Project"}, {"formula": "AcP", "space_group": "Fm-3m", "share_of_atoms": 0.036, "formation_energy_eV_per_atom": -1.75, "structure_is_by_analogy": true}], "energy_above_that_mixture_meV_per_atom": 25}, "notes_on_the_results": {"notes": ["Through its 12 N, Ac shares faces with 6 Ac, 4 Ti and 1 P, edges with 3 P, and corners with 12 Ac and 3 P. Through its 6 N, Ti shares faces with 8 Ac, and corners with 6 P. Through its 3 N, P shares a face with 1 Ac, edges with 3 Ac, and corners with 3 Ac and 3 Ti.", "No moments survive from a start with parallel spins.", "The band gap is indirect, from the zone-boundary point k = (0, 0, 1.5) to Γ. The least direct gap lies at the zone-boundary point k = (0, 0, 1.5). Here k is in the reciprocal axes of the conventional cell."]}, "run_times": {"relaxation_and_ground_state": ["The learned potential PET-MAD, first guess at the structure, which DFT may not use (11 atoms): 13 s on 4 vCPUs (Intel Xeon).", "r²SCAN single point, 3 runs (11 atoms): from 5 s (50 k-points) to 19 s (4×4×4 k-mesh, spin-polarised) on 4 vCPUs (Intel Xeon), summing to 39 s.", "r²SCAN relaxation (11 atoms, 4×4×4 k-mesh, 8 steps): 33 s on 4 vCPUs (Intel Xeon).", "r²SCAN single point with band energies, 2 runs (11 atoms, 4×4×4 k-mesh): 7 s (bands at 21 k-points) and 13 s (bands at 61 k-points) on 4 vCPUs (Intel Xeon).", "r²SCAN+SOC single point with band energies (11 atoms, 50 k-points, bands at 7 k-points): 45 s on 4 vCPUs (Intel Xeon).", "Together these used 10 vCPU-minutes."]}}